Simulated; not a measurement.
{"formula": "Hf2Ni2Be15", "space_group": "R-3m", "property": "electric field gradients and quadrupole couplings", "method": {"name": "r²SCAN", "program": "our DFT code", "known_error": "In our tests on 74 crystals, 83 quadrupole couplings of various elements lay typically 10% from the measured ones, and within 25% four times in five, though small ones can be far off."}, "notes": ["The gradients are for atoms at rest. Vzz is the tensor's principal value of largest size. A coupling is the size of eQVzz/h, for the isotope's tabulated quadrupole moment Q (Stone, IAEA, INDC(NDS)-0833, 2021). A site's number counts its element's sites in the structure's order.", "Spin–orbit coupling is left out, which can move the gradients at and beside Hf. In our tests it moved some heavy elements' by next to nothing, and Bi's in Bi₂Se₃ by over half.", "The gradient at Ni is less sure than the known error says. In our repeats of gradients over 0.3 × 10²¹ V/m² that passed our other checks, our DFT code's and VASP's sizes differed by over a quarter at 17 of 48 sites of Ni and 12 of 44 of Ir, against 4% of all others."], "caution": "Some of these results are doubtful; see the notes after them.", "structure": {"cell": {"a": 7.535, "c": 11.005}, "sites": [["Hf", "6c", 0, 0, 0.3431], ["Ni", "6c", 0, 0, 0.1058], ["Be", "9d", 0.5, 0, 0.5], ["Be", "18f", 0.2815, 0, 0], ["Be", "18h", 0.1662, 0.8338, 0.1758]], "relaxed_in": "r²SCAN", "starting_structure": "a calculated one from the Open Quantum Materials Database"}, "values": {"sites": {"Hf": {"Vzz_1e21_V_per_m2": -10.6, "asymmetry": 0.0, "isotope": "177Hf", "quadrupole_coupling_size_MHz": 862, "highest_NQR_line_MHz": 185}, "Ni": {"Vzz_1e21_V_per_m2": -3.53, "asymmetry": 0.0, "isotope": "61Ni", "quadrupole_coupling_size_MHz": 13.8, "highest_NQR_line_MHz": 6.91}, "Be1": {"Vzz_1e21_V_per_m2": -0.18, "asymmetry": 0.86, "Vzz_axis": "towards a neighbouring Ni", "isotope": "9Be", "quadrupole_coupling_size_MHz": 0.229, "highest_NQR_line_MHz": 0.128}, "Be2": {"Vzz_1e21_V_per_m2": -0.21, "asymmetry": 0.14, "Vzz_axis": "at 30° to its shortest bond (to Be)", "isotope": "9Be", "quadrupole_coupling_size_MHz": 0.271, "highest_NQR_line_MHz": 0.136}, "Be3": {"Vzz_1e21_V_per_m2": -0.15, "asymmetry": 0.96, "Vzz_axis": "at 60° to its shortest bond (to Be)", "isotope": "9Be", "quadrupole_coupling_size_MHz": 0.195, "highest_NQR_line_MHz": 0.112}}}, "ground_state": {"method": "r²SCAN", "program": "our DFT code", "energy_above_hull_meV_per_atom": 15, "magnetic_order": "none"}, "notes_on_the_results": {"notes": ["At Hf and Ni, a coarser mesh of k-points may change the gradient by up to a quarter, or by 0.04 × 10²¹ V/m² where it is small.", "Where the asymmetry is near 1, Vzz's sign and axis say little."]}, "run_times": {"this_property": ["Our DFT code, r²SCAN single point with electric field gradients, 2 runs (19 atoms): 16 s (11×11×11 k-mesh) and 17 s (9×9×9 k-mesh) on 16 vCPUs (Intel Xeon)."]}}